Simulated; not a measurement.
{"formula": "Ni2Si", "space_group": "Pmmn", "property": "electron–phonon coupling and superconductivity", "method": {"name": "Harmonic phonons and their coupling to the electrons by linear response in r²SCAN, without spin–orbit coupling, and then the isotropic Eliashberg equations, with an assumed μ* of 0.13, the conventional value (arXiv:cond-mat/9604124), which we take at the phonons' root mean square energy", "program": "dft", "known_error": "In our tests on 39 superconductors it gave 0.3 to 5.5 times the measured transition temperature, and typically 1.3 times, on 20 its λ was typically 1.5 times the value inferred from experiment, and a few metals that hardly superconduct, or don't, got transitions of up to 12 K."}, "notes": ["The mesh of phonons stands for a supercell 11 Å wide. The electrons' smearing of 0.4 eV, with which the phonons were calculated, can hide a weak charge-density wave. For the sums over the Fermi surface, the phonons and their coupling were interpolated onto a much denser mesh.", "A transition temperature of zero means that none was found down to 0.1 K."], "caution": "Some of these results are doubtful; see the notes after them.", "values": {"electron_phonon_coupling_lambda": 0.19, "lambda_by_the_element_that_moves": {"Ni": 0.15, "Si": 0.04}, "three_lowest_branches_share_of_lambda_percent": 33, "most_strongly_coupled_share_of_the_zone_that_gives_half_of_lambda_percent": 35, "superconducting_temperature_K": 0.0, "superconducting_temperature_at_other_mu_star_K": {"0.10": 0, "0.16": 0}, "superconducting_temperature_anisotropic_K": 0.0, "sommerfeld_coefficient_with_phonon_enhancement_mJ_per_K2_per_mol_of_formula_units": 3.0, "states_of_both_spins_at_fermi_level_per_eV_per_atom": 0.35, "plasma_energy_eV": 4.3, "root_mean_square_fermi_speed_1e6_m_per_s": 0.46, "coupling_weighted_logarithmic_mean_phonon_energy_meV": 21, "coupling_weighted_root_mean_square_phonon_energy_meV": 26, "lambda_times_mean_square_phonon_energy_meV2": 130, "phonon_energy_below_which_half_of_lambda_lies_meV": 21, "highest_phonon_energy_meV": 55}, "measured": ["Measured on Ni2Si (Pnma): plasma energy 2.4 eV (optical)."], "structure": {"origin_choice": 2, "cell": {"a": 2.699, "b": 3.753, "c": 6.381}, "sites": [["Ni", "2a", 0.25, 0.25, 0.1094], ["Ni", "2b", 0.25, 0.75, 0.5504], ["Si", "2a", 0.25, 0.25, 0.756]], "relaxed_in": "r²SCAN", "starting_structure": "a calculated one from the Alexandria database"}, "ground_state": {"method": "r²SCAN", "program": "dft", "energy_above_hull_meV_per_atom": 51, "magnetic_order": "none"}, "notes_on_the_results": {"notes": ["With an eighth of the points on the mesh for the Fermi surface, λ comes out within 1%. The full mesh's density of states is within 3% of the converged one. The phonons' own mesh wasn't refined. At q = (0, 0.5, 0), q = (0, 0.5, 0.5), q = (0.5, 0, 0), q = (0.5, 0, 0.5), q = (0.5, 0.5, 0) and q = (0.5, 0.5, 0.5) in the reciprocal axes of the cell that is given, where a distortion would double the primitive cell, the phonons are merely interpolated, so an instability there could be missed.", "The remaining notes are on the crystal's structure and ground state.", "The crystal lies 51 meV per atom above another structure of this formula, a measured one (COD 2310985) in space group Pnma."]}, "run_times": {"this_property": ["r²SCAN single point, 2 runs (6 atoms): 6 s (140 k-points) and 15 s (1,344 k-points) on 4 vCPUs (AMD EPYC).", "r²SCAN relaxation (6 atoms, 560 k-points, 3 steps): 13 s on 4 vCPUs (AMD EPYC).", "r²SCAN DFPT electron–phonon coupling with its ground state, Boltzmann resistivity and Eliashberg equations (6 atoms, 810 k-points, 30-point q-mesh, 15,360-point fine k- and q-mesh): 9.4 min on 60 vCPUs (Intel Xeon).", "Together these used 9.4 vCPU-hours."]}}